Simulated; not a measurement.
{"formula": "CaRhSn", "space_group": "Pnma", "property": "optical response and colour of a metal", "method": {"name": "r²SCAN", "program": "dft", "known_error": "In our tests on 21 metals, its reflectance near 633 nm missed the measured one by 4 percentage points in the median, but by 19 to 28 in copper, TiN and AuAl₂, and in an earlier test by 38 in VN."}, "notes": ["The spectrum is that of independent particles, without local fields or spin–orbit coupling. The free electrons' damping isn't calculated, but taken as 0.1 eV. The transitions between bands are smeared by 0.1 eV, and their lifetimes, which would smooth peaks and dips, are left out.", "A reflectance is a flat surface's at normal incidence, and the colour is that of its mirror reflection in daylight. They and ε are means over polarisations. The film is free-standing and has that mean ε, and the sunlight is AM1.5G. The sphere is far smaller than the wavelength, and a value for a range is a mean over photon energy. The dip is the lowest clear local minimum from 390 to 750 nm, and its place is only rough.", "The lowest plasmon is taken as the first energy at which ε₁ rises through zero with an ε₂ under 2, or under 5 if that zero is sharp. The strongest peak of energy loss can lie far higher. Over 8 eV ε₁ often grazes zero, so the plasmon can be many eV wide, and another zero could have counted. Its energy hasn't been tested against measurement."], "caution": "The crystal's structure or ground state is in some doubt; see the notes after the results.", "values": {"unscreened_plasma_energy_of_free_electrons_eV": 4.0, "least_unscreened_plasma_energy_over_polarisations_eV": 3.18, "polarisation_of_plasmon_and_onset": "along b", "lowest_plasmon_eV": 12.55, "interband_onset_eV": null, "reflectance_percent": {"450 nm": 45, "550 nm": 50, "633 nm": 60, "650 nm": 61}, "permittivity_at_633_nm": {"ε1": -6.8, "ε2": 11}, "dip_in_reflectance": {"wavelength_nm": 490, "reflectance_percent": 38}, "interband_ε2": {"0.5 eV": 68, "0.75 eV": 42, "1 eV": 27, "1.25 eV": 23, "1.5 eV": 17, "2 eV": 11, "3 eV": 11, "5 eV": 6.1}, "plasmonic_quality_−ε1/ε2_at_633_nm": 0.59, "colour_CIELAB": {"L*": 76, "a*": 9, "b*": 7, "C*": 11}, "sunlight_absorbed_by_an_opaque_piece_percent": 39, "daylight_through_a_10_nm_film_percent": 43, "width_of_hyperbolic_range_eV": 0.0, "absorption_of_a_small_sphere_in_water_um2_per_um3": {"400 to 700 nm": 25, "700 to 1350 nm": 6.4}, "mean_interband_ε2_from_800_to_2500_nm": 32}, "structure": {"cell": {"a": 7.278, "b": 4.53, "c": 7.92}, "sites": [["Ca", "4c", 0.0214, 0.25, 0.1816], ["Rh", "4c", 0.2909, 0.25, 0.8901], ["Sn", "4c", 0.1617, 0.25, 0.5726]], "relaxed_in": "r²SCAN", "starting_structure": "a calculated one from the Alexandria database"}, "ground_state": {"method": "r²SCAN", "program": "dft", "energy_above_hull_meV_per_atom": 26, "magnetic_order": "none"}, "notes_on_the_results": {"notes": ["The free electrons' plasma energy is 4.00 eV (3.8 along a, 4.8 along b and 3.2 along c). The plasmon is given for light polarised along b, where the crystal conducts best. That polarisation's ε₁ first rises through zero at 2.50 eV, but with an ε₂ of 6.9 that is too damped to count as a plasmon. The lowest zero that is sharp, or has little loss, is the plasmon at 12.55 eV.", "Up to 8 eV, the mean ε₂ of the transitions between bands has a local peak of 11 at 2.8 eV. For light polarised along b, the ε₂ of the transitions between bands is already over 1 at 0.3 eV, the lowest energy that is looked at, so no onset is given. A clear window, in which it stays under 1 just above the plasmon, is looked for only where the plasmon lies under 5 eV.", "At 633 nm, depending on the polarisation, it reflects 61% along a, 64% along b and 55% along c, a contrast of 10 points by the unrounded values.", "Between 0.5 and 5 eV, a small sphere of it in water absorbs with its most prominent peak at 3.59 eV, where its cross-section for each volume is 58 μm² per μm³ and ε is −2.9 + 5.8i for the polarisation that absorbs most. The sphere's plasmon needs ε₁ near −3.5 and a small ε₂.", "From 4.43 eV to 6.94 eV, ε₁ is negative for one polarisation and positive for another, and that is the widest of several such stretches. But to count as hyperbolic it has to be larger in size than ε₂ in both, and no such range is 0.05 eV wide. Within that stretch it comes nearest at 5.55 eV, where ε is −0.05 + 5.0i along a, 0.93 + 5.0i along b and −0.90 + 4.7i along c.", "The remaining notes are on the crystal's structure and ground state.", "Started from a learned potential's guess instead, DFT relaxes the crystal into another form, with space group Pnma and 21.98 Å³ per atom, which is 26 meV per atom lower.", "The crystal lies 26 meV per atom above another structure of this formula, one from OQMD in space group Pnma too, with much the same sites."]}, "run_times": {"this_property": ["r²SCAN single point with independent-particle optics (12 atoms, 224 k-points, 112-point k-mesh for the optics, 199 bands, k·p interpolation between the k-points): 2.1 min on 4 vCPUs (AMD EPYC)."]}}